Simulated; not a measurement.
{"formula": "Ce3Sn", "space_group": "Pm-3m", "property": "Bader charges", "method": {"name": "r²SCAN, with Bader's analysis of the density", "program": "our DFT code", "known_error": "In our tests on over 100 crystals, our DFT code's and VASP's mean charges of an element differed by 0.01 e in the median, and by about 0.3 e at most, in perchlorates, where our DFT code's match a calculation with all the electrons."}, "notes": ["A Bader charge is not an oxidation state: in a salt it's usually smaller, and in an alloy it also counts how the atoms share the space.", "Our own script averages the atoms' charges, and gives any maximum of the density on a bond between two like atoms of a non-metal or metalloid to those atoms.", "Electrons between the atoms, as in an electride, count as an atom's unless the density has a maximum there.", "The values leave out spin–orbit coupling.", "The remaining notes are on the crystal's structure and ground state.", "r²SCAN leaves the 4f electron of trivalent Ce at the Fermi level, which can make an insulator a metal. A partly filled 4f shell has several states in r²SCAN, and a calculation can end in one that is up to 0.1 eV per atom above the lowest.", "r²SCAN can give a metal moments that are too large, or that the real one lacks, and can choose the wrong order."], "values": {"mean_charges_e": {"Ce": 0.59, "Sn": -1.77}, "mean_basin_volumes_Å3": {"Ce": 26.2, "Sn": 37.1}}, "structure": {"cell": {"a": 4.874}, "sites": [["Ce", "3c", 0, 0.5, 0.5], ["Sn", "1a", 0, 0, 0]], "relaxed_in": "r²SCAN", "starting_structure": "a measured one from the Crystallography Open Database"}, "ground_state": {"method": "r²SCAN", "program": "our DFT code", "energy_above_hull_meV_per_atom": 0, "magnetic_order": "ferromagnetic"}, "run_times": {"this_property": ["Our DFT code, r²SCAN single point with Bader charges (4 atoms, 2,048 k-points, spin-polarised): 66 s on 4 vCPUs (AMD EPYC)."]}}